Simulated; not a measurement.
{"formula": "MnCr2SbO8", "space_group": "Cmmm", "property": "magnetocrystalline anisotropy and orbital moments", "method": {"name": "r²SCAN with spin–orbit coupling, by second variation with a local stand-in for r²SCAN's exchange–correlation kernel in the spins' response", "program": "dft", "known_error": "On 20 ferromagnetic metals in our tests, given their measured structures and orders, it had the measured easy direction for 15 and the anisotropy constant within a factor of two for 10, but another order can reverse its sign."}, "notes": ["These values belong to the calculated collinear order, which may well not be the real one, and another order would have others.", "The finest k-mesh has 3,360 points, with 76 empty bands and a smearing of 0.1 eV.", "An element's sites are numbered as they come in the structure.", "The remaining notes are on the crystal's structure and ground state.", "r²SCAN+U can choose the wrong magnetic order, or give one to a crystal that really has none."], "caution": "The crystal's structure or ground state is in some doubt; see the notes after the results.", "structure": {"cell": {"a": 6.327, "b": 6.399, "c": 5.967}, "sites": [["Mn", "2a", 0, 0, 0], ["Cr", "4l", 0, 0.5, 0.2414], ["Sb", "2d", 0, 0, 0.5], ["O", "4g", 0.3016, 0, 0], ["O", "4h", 0.3088, 0, 0.5], ["O", "8n", 0, 0.1946, 0.2406]], "relaxed_in": "r²SCAN+U (U = 1.7 eV on Mn and 1 eV on Cr)", "starting_structure": "a calculated one from the Alexandria database"}, "values": {"anisotropy_constant_MJ_per_m3": null}, "ground_state": {"method": "r²SCAN+U", "program": "dft", "energy_above_hull_meV_per_atom": 19, "magnetic_order": "ferrimagnetic", "kind_of_order_is_decided_in_this_method": false}, "notes_on_the_results": {"notes": ["None of the figures below is given as a value, since it is an oxide or a halide that comes out as a metal, which is often false and then spoils the anisotropy.", "Spin–orbit coupling is added to the collinear state by second variation. In r²SCAN the spin moments within atomic spheres are Mn −2.36, Cr 2.07, O1 −0.10 μB. This calculation leaves out the U, so its moments and gap differ from the ground state's. The net spin moment gives μ₀M = 0.19 T. The magnetic atoms are taken to be those of Mn and Cr.", "The easiest direction comes out as b. Spins along c cost 0.060 meV per magnetic atom more, and along a, the hardest, 0.069. The barrier between the first two is K = 0.239 MJ/m³, to within about 0.002 from the k-points and their smearing.", "Orbital moments within atomic spheres, in second variation, with the spins along b and then along c, and positive where parallel to the atom's spin: Mn −0.015 and −0.011; Cr −0.033 and −0.030; O1 0.000 and 0.003 μB.", "In the calculated order, spins are parallel out to 3.09 Å, and opposed in all of the Cr–Mn pairs at 3.48 Å and in all at 3.51 Å. The real crystal's pattern can be another.", "The remaining notes are on the crystal's structure and ground state.", "The magnetic order is undecided, since the lowest states are too close to rank with confidence.", "The ground state's Fermi level lies about 0.7 eV below a gap of about 0.4 eV, with 1 hole between them for every 12 atoms.", "The crystal comes out as a metal with its U, which suits insulators: a U favours moments, and an order of charges or orbitals that would open a gap can be missed."]}, "run_times": {"this_property": ["r²SCAN single point with force-theorem magnetic anisotropy, 2 runs (12 atoms, 420 k-points, spin-polarised): 25 s and 69 s (3,360-point k-mesh for the non-self-consistent bands) on 16 vCPUs (AMD EPYC).", "pymatgen, Ewald sums of magnetic dipoles: 1 s on 4 vCPUs (AMD EPYC).", "Together these used 25 vCPU-minutes."]}}